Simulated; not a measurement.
{"formula": "Al2O3", "space_group": "R-3c", "property": "the elastic constants, and the bulk, shear and Young's moduli, in a hybrid", "method": {"name": "small strains in a hybrid, starting from the crystal as relaxed in HSEsol", "program": "dft", "run_in": "HSEsol", "as_run": ["The DFT code strained the relaxed crystal in HSEsol. Its stresses are corrected for a coarse k-mesh by runs of r²SCAN."], "in_general": "The crystal is strained slightly along each independent direction, in the hybrid that relaxed it and its own magnetic order. Each cell's atoms are relaxed on a coarse k-mesh, and r²SCAN's change of stress on a fine one corrects for that, except in a magnetic or correlated insulator, or where a strain nearly closes r²SCAN's gap. The moduli are Hill's means at 0 K. The DFT code relaxes the crystal and each strained cell's atoms, and gives the stresses. Our own scripts combine them and fit the constants."}, "notes": ["The DFT code strained the relaxed crystal in HSEsol. Its stresses are corrected for a coarse k-mesh by runs of r²SCAN."], "values": {"bulk_modulus_in_GPa": 266, "shear_modulus_in_GPa": 169, "Young's_modulus_in_GPa": 419}, "structure": {"cell": {"a": 4.729, "c": 12.906}, "sites": [["Al", "12c", 0, 0, 0.1481], ["O", "18e", 0.306, 0, 0.25]], "relaxed_in": "HSEsol", "starting_structure": "a measured one from the Crystallography Open Database"}, "notes_on_the_results": {"notes": ["Elastic constants in GPa (atoms relaxed under strains of about 1%, x along a and y in the plane of a and b): C₁₁ = 513, C₁₂ = 171, C₁₃ = 129, C₃₃ = 513, C₄₄ = 157, C₁₄ = 20.2.", "A polycrystal, by Hill's mean: bulk modulus 266 GPa, shear modulus 169 GPa, Young's modulus 419 GPa, Poisson's ratio 0.24.", "Held at the hybrid's lattice and not its own, and with its atoms relaxed, r²SCAN gives a bulk modulus of 276 GPa and a shear modulus of 173 GPa."]}, "run_times": {"this_calculation": ["r²SCAN relaxation in a fixed cell for the elastic constants (10 atoms, 6×6×6 k-mesh, 4 steps): 10 s on 4 vCPUs (AMD EPYC).", "r²SCAN relaxation in a fixed cell for the elastic constants, 4 runs (10 atoms, 6×6×6 k-mesh, 5 steps): 5 to 27 s each on 16 vCPUs, summing to 53 s.", "HSEsol relaxation in a fixed cell for the elastic constants, 4 runs (10 atoms, 50 k-points): from 12 s (2 steps) to 19 s (3 steps) on 16 vCPUs (AMD EPYC), summing to 61 s.", "r²SCAN single point for the elastic constants, 8 runs (10 atoms): from 2 s (50 k-points) to 4 s (6×6×6 k-mesh) on 4 vCPUs (AMD EPYC), summing to 24 s.", "Together these used 33 vCPU-minutes."]}}